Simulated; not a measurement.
{"formula": "TiPt", "space_group": "Pmma", "property": "relaxed structure and ground state", "method": {"name": "PBEsol", "program": "VASP 6.6.1", "in_general": "The crystal is relaxed with density functional theory in VASP, a plane-wave PAW code, using PBEsol, a GGA functional, with spin. DFT starts from a learned potential's guess (PET-MAD or PET-OMat) where that lies near the starting structure, and from the starting structure too where the guess goes far. A few collinear magnetic orders are tried wherever a moment survives, and the relaxation keeps the starting symmetry unless such an order lowers it. All this is at 0 K, for perfectly ordered crystals, without zero-point energy, spin–orbit coupling, a Hubbard U or long-range dispersion forces. VASP gives the energies, forces and stresses, and our own optimiser moves the atoms and the cell, with the stress corrected for the finite cutoff."}, "structure": {"cell": {"a": 4.572, "b": 2.74, "c": 4.824}, "sites": [["Ti", "2e", 0.25, 0, 0.1959], ["Pt", "2f", 0.25, 0.5, 0.6869]], "relaxed_in": "PBEsol", "starting_structure": "a calculated one from the Materials Project", "before_relaxation": {"space_group": "Pmma", "cell": {"a": 4.6, "b": 2.768, "c": 4.85}, "sites": [["Ti", "2e", 0.25, 0, 0.1988], ["Pt", "2f", 0.25, 0.5, 0.6878]]}}, "values": {"volume_Å3_per_atom": 15.11, "density_g_per_cm3": 13.35, "formation_energy_eV_per_atom": -0.946, "band_gap_eV": 0.0, "magnetic_order": "none"}, "notes_on_the_results": {"notes": ["Relaxed TiPt: space group Pmma, 4 atoms in the primitive cell, 15.11 Å³ per atom, 13.35 g/cm³", "Neighbours: Ti has 8 Pt (4 at 2.72, 2 at 2.74 and 2 at 2.81 Å) and 4 Ti (2 at 2.74 and 2 at 2.97 Å) [anticuboctahedron]. Pt has 8 Ti (4 at 2.72, 2 at 2.74 and 2 at 2.81 Å) and 4 Pt (2 at 2.74 and 2 at 2.91 Å) [anticuboctahedron].", "Formation energy: −0.946 eV per atom, from ω-Ti (space group P6/mmm; PBEsol puts this form 14 meV per atom lower than hcp Ti) and fcc Pt (space group Fm-3m).", "Magnetism: no moments. No lower state came from starting with parallel or opposed spins. The first, coarse run had moments, which died in the relaxation.", "Band gap (PBEsol): none, so it is a metal. The density of states at the Fermi level, averaged over about 0.1 eV, is 0.96 per eV per atom."]}, "run_times": {"this_calculation": ["VASP, PBEsol single point, 9 runs (light settings): from 24 s (4 atoms, 72 k-points, spin-polarised) to 2.8 min (8 atoms, 192 k-points, spin-polarised) on 16 vCPUs, summing to 8.5 min.", "The learned potential PET-OMat, finite-difference Hessian to precondition DFT's relaxation, 3 runs (4 atoms): 8 to 10 s each on 4 vCPUs (AMD EPYC), summing to 28 s.", "VASP, PBEsol relaxation, 3 runs (4 atoms, 3 steps): from 76 s (320 k-points, spin-polarised) to 2.1 min (1,792 k-points) on 16 vCPUs, summing to 5.2 min.", "VASP, PBEsol single point with band energies (4 atoms, 672 k-points, bands at 320 k-points): 66 s on 16 vCPUs (Intel Xeon).", "Together these used 4.0 vCPU-hours."]}}